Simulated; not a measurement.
{"formula": "NdFeO3", "space_group": "Pnma", "property": "relaxed structure and ground state", "method": {"name": "PBE0", "program": "our DFT code", "in_general": "The crystal is relaxed with density functional theory in our DFT code, a plane-wave PAW code, using PBE0, a hybrid functional with a quarter of exact exchange, with spin. DFT starts from a learned potential's guess (PET-MAD or PET-OMat) where that lies near the starting structure, and from the starting structure too where the guess goes far. A few collinear magnetic orders are tried wherever a moment survives, and the relaxation keeps the starting symmetry unless such an order lowers it. All this is at 0 K, for perfectly ordered crystals, without zero-point energy, spin–orbit coupling, a Hubbard U or long-range dispersion forces. Here r²SCAN relaxes each crystal first and searches its magnetic orders. PBE0 then relaxes it again on a coarser k-mesh, and its energy is corrected to the usual mesh by the change that r²SCAN shows between the two. In HSE06, where we tested it, that leaves an error of about 2 meV per atom in an insulator, and up to 20 in a metal. Where both functionals give a crystal no moments and a gap of over 0.15 eV, and r²SCAN shows that the coarser mesh displaces its structure, that is corrected in the same way.", "caveats": ["Holding 4f in the core can leave false steps in formation energy against La and Lu, which keep it in the valence. We haven't measured them in PBE0. A frozen 4f shell overstates the lanthanides' contraction. In our r²SCAN tests against measured cells, insulators' volumes were typically 2% too large with Pr or Nd and 1 to 2% too small with Dy to Tm, against 0.5% too large with Y, La or Lu.", "Our PAW files hold the 4f electrons of Nd in the core, as those of a trivalent ion, so its 4f moments and levels are left out unless a method treats that shell by name."]}, "notes": ["Nd is calculated as trivalent, with its 4f electrons held in the core, so their moment and levels are left out. Its PAW file is pslibrary's, regenerated by Quantum ESPRESSO 7.5's atomic code with an added f projector that was set by agreement with VASP.", "Holding 4f in the core can leave false steps in formation energy against La and Lu, which keep it in the valence. We haven't measured them in PBE0. A frozen 4f shell overstates the lanthanides' contraction. In our r²SCAN tests against measured cells, insulators' volumes were typically 2% too large with Pr or Nd and 1 to 2% too small with Dy to Tm, against 0.5% too large with Y, La or Lu."], "structure": {"cell": {"a": 5.613, "b": 7.762, "c": 5.439}, "sites": [["Nd", "4c", 0.0537, 0.25, 0.4868], ["Fe", "4a", 0, 0, 0], ["O", "4c", 0.4751, 0.25, 0.588], ["O", "8d", 0.2059, 0.5468, 0.706]], "relaxed_in": "PBE0", "starting_structure": "a measured one from the Crystallography Open Database", "before_relaxation": {"space_group": "Pnma", "cell": {"a": 5.589, "b": 7.762, "c": 5.449}, "sites": [["Nd", "4c", 0.0491, 0.25, 0.4891], ["Fe", "4a", 0, 0, 0], ["O", "4c", 0.476, 0.25, 0.5866], ["O", "8d", 0.2051, 0.5459, 0.7045]]}}, "values": {"volume_Å3_per_atom": 11.85, "density_g_per_cm3": 6.96, "formation_energy_eV_per_atom": -2.714, "band_gap_eV": 4.38, "least_direct_gap_eV": 4.38, "magnetic_order_without_4f_moments": "antiferromagnetic", "net_spin_moment_without_4f_moments_μB_per_formula_unit": 0.0, "largest_atomic_spin_moment_without_4f_moments_μB": 3.98}, "measured": ["Measured at 293 K: a = 5.589 Å, b = 7.762 Å and c = 5.449 Å (Streltsov and Ishizawa, Acta Crystallographica B, 1999; COD 2003124). The relaxed volume is 0.2% larger. In the measured cell, the relaxed fractional coordinates put every atom within 0.03 Å of its measured place."], "notes_on_the_results": {"notes": ["Relaxed NdFeO₃: space group Pnma, 20 atoms in the primitive cell, 11.85 Å³ per atom, 6.96 g/cm³", "Neighbours: Nd has 8 O at 2.35 to 2.73 Å [1 more O at 3.16 Å]. Fe has 6 O (2 at 2.00, 2 at 2.01 and 2 at 2.03 Å) [FeO₆ octahedron]. O1 has 2 Fe at 2.00 Å (151° apart) and 2 Nd at 2.35 and 2.43 Å. O2 has 2 Fe at 2.01 and 2.03 Å (151° apart) and 3 Nd (1 at 2.39, 1 at 2.58 and 1 at 2.73 Å). The shortest Nd–Fe distance is 3.17 Å, Nd–Nd 3.81 Å and Fe–Fe 3.88 Å.", "Formation energy: −2.714 eV per atom, from double hcp Nd (space group P6_3/mmc), ferromagnetic bcc Fe (space group Im-3m) and O₂ molecules.", "Magnetism: antiferromagnetic, with no net moment. Spins are opposed in all of the Fe–Fe pairs at 3.88 Å and in all at 3.91 Å. The spins form alternating (110) layers, 2.3 Å apart. The pairs that O bridges at over 140° are Fe–O–Fe at 3.88 Å (151°) and 3.91 Å (151°), all opposed. The moments within atomic spheres, whose radii are about 0.4 of each atom's shortest bond and so grow with it, are Fe ±3.98 μB. Nd's 4f moment is left out, since its 4f electrons are held in the core. r²SCAN searched the magnetic orders from 18 collinear starts, and its best with opposed spins was then relaxed in PBE0, as were parallel spins. In PBE0 it lies 205 meV per Fe below them. In r²SCAN itself, the best order with opposed spins lies 298 meV per Fe below parallel spins. The parallel state has little or no gap there.", "r²SCAN had relaxed the crystal to 11.87 Å³ per atom.", "Band gap (PBE0): 4.38 eV, direct, at the zone-boundary point k = (0, 0.5, 0.5). On this structure r²SCAN's gap is 1.69 eV, and direct. Here k is in the reciprocal axes of the conventional cell."]}, "run_times": {"this_calculation": ["The learned potential PET-OMat, first guess at the structure, which DFT may not use (20 atoms): 13 s on 4 vCPUs (AMD EPYC).", "Our DFT code, r²SCAN single point, 9 runs (20 atoms): from 13 s (96 k-points, spin-polarised, light settings) to 23 s (72 k-points, spin-polarised, light settings) on 4 vCPUs (AMD EPYC), summing to 2.5 min.", "Our DFT code, r²SCAN single point, 21 runs (spin-polarised): from 7 s (20 atoms, 90 k-points, light settings) to 75 s (40 atoms, 48 k-points, light settings) on 16 vCPUs, summing to 8.6 min.", "Our DFT code, r²SCAN relaxation, 2 runs (20 atoms, spin-polarised): 12 s (36 k-points, 5 steps) and 43 s (180 k-points, 6 steps) on 16 vCPUs (Intel Xeon).", "Our DFT code, PBE0 single point, 4 runs (20 atoms, 24 k-points, spin-polarised): 1.7 to 2.9 min each on 16 vCPUs, summing to 9.3 min.", "Our DFT code, PBEsol+U single point, 2 runs (20 atoms, 18 k-points, spin-polarised): 7 to 22 s each on 4 vCPUs (AMD EPYC).", "Our DFT code, PBE0 relaxation, 2 runs (20 atoms, 24 k-points, spin-polarised): 7.0 min (4 steps) and 8.6 min (5 steps) on 16 vCPUs (AMD EPYC).", "Our DFT code, r²SCAN single point with band energies, 2 runs (20 atoms, 180 k-points, spin-polarised): 11 s (bands at 39 k-points) and 27 s (bands at 92 k-points) on 16 vCPUs.", "Our DFT code, PBE0 single point with band energies (20 atoms, 36 k-points, bands at 4 k-points, spin-polarised): 3.1 min on 16 vCPUs (AMD EPYC).", "Together these used 10 vCPU-hours."]}}